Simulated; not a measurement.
{"material": "monolayer antimonene on NbSe₂", "family": "contacts to monolayer semiconductors", "design": {"channel": "antimonene", "contact": "NbSe2", "face": null}, "system": "monolayer antimonene on NbSe₂", "channel": "antimonene", "contact": "NbSe₂", "contact_structure": "2H", "contact_face": "(0001)", "method": "One unstrained sheet on a slab of the contact, relaxed in r²SCAN+rVV10 by our DFT code, with 0.1 eV of Gaussian smearing, from a structure that the learned potential PET-MAD had chosen and relaxed. The free sheet's HSE06 band edges, with spin–orbit shifts from r²SCAN in VASP, are placed by the electrostatic potential at the sheet's innermost atoms. The values are the cells' weighted mean.", "check_against_measurements": {"summary": "Against published spectra of 18 monolayers on clean conductors (such as those of Bruix et al.), hole barriers were 0.20 eV off (root mean square, and 0.64 at worst), and the change from one channel to another 0.13 eV off, while three monolayer transistors' electron barriers (Xing et al. and Liu et al.) were 0.16 to 0.63 eV under the calculated ones. The change from one contact to another is much less sure: in those spectra it was 0.23 eV off, no better than predicting no change (0.20), and in devices, mostly of thicker flakes that were calculated as one sheet, it was 0.34 eV off against 0.42, a gain that rests on one laboratory's series, with only 5 of 14 large calculated changes measured at half their size or more. One more measured contact gave no result, as its relaxation didn't settle. A later comparison, with one spectrum each of MoSSe, WSSe, PtTe₂, phosphorene, arsenene and PbI₂ (such as that of Sakano et al.), was worse: their hole barriers were 0.38 eV off (0.73 for phosphorene), and a change of channel 0.41 eV, against 0.73 for predicting none. Beyond those, only the dichalcogenides of Mo and W, PtSe₂, InSe and GaSe were compared. The other properties, the metallic compounds and most of the other contacts weren't.", "properties": {"electron barrier": {"bar": "missed, with an error of 0.23 eV in a change of contact in spectra, against 0.20 for predicting no change, though it met the bar in devices and, over all the spectra, for a change of channel", "least_change_taken_as_resolved": "0.45 eV"}, "hole barrier": {"bar": "missed, with an error of 0.23 eV in a change of contact in spectra, against 0.20 for predicting no change, though it met the bar in devices and, over all the spectra, for a change of channel", "least_change_taken_as_resolved": "0.45 eV"}}, "failed": {"a barrier's change between two contacts, against spectra": "an error in a change of 0.23 eV, against a bar of 0.40 and 0.20 for predicting no change, though it beat that against devices"}}, "limits": "This is an ideal, clean and static contact to an undoped sheet, unlike a metal that is evaporated straight onto one. The free sheet's edges are moved rigidly, which leaves out the contact's screening of the gap and the mixing of their states. Barriers read from transistors can be far lower. Only pure Fe, Co and Ni have spin, and no charge density wave is looked for, though a contact's free top layer can relax into one. The sheet can shift one thin slab's work function by up to about 0.3 eV.", "definitions": "The electron barrier is the sheet's conduction edge less the Fermi level, and the hole barrier the Fermi level less its valence edge. The spacing is between the two facing planes of atoms. The work of separation parts the two without letting either relax.", "free_sheet": {"structure": "buckled honeycomb", "lattice_A": [4.071, 4.071], "ionisation_energy_eV": 4.9, "electron_affinity_eV": 3.431}, "values": {"electron_barrier_eV": 1.454, "hole_barrier_eV": 0.015, "work_function_of_slab_underside_eV": 5.804, "vacuum_level_change_on_adding_sheet_eV": -0.926, "rigid_work_of_separation_J_per_m2": 0.32, "spacing_between_outer_planes_A": 3.211}, "cells": [{"contact_thickness": "2 layers", "contact_strains": [0.0171, 0.0171], "area_A2": 43.05, "weight": 0.571, "values": {"electron_barrier_eV": 1.493, "hole_barrier_eV": -0.024, "work_function_of_slab_underside_eV": 5.834, "vacuum_level_change_on_adding_sheet_eV": -0.92, "rigid_work_of_separation_J_per_m2": 0.311, "spacing_between_outer_planes_A": 3.203}, "largest_force_eV_per_A": 0.032, "structure_from_learned_potential": {"cell_A": [[0.0, 7.051, 0.0], [-6.106, -3.525, 0.0], [0.0, 0.0, 28.577]], "symbols": ["Sb", "Sb", "Sb", "Sb", "Sb", "Sb", "Se", "Se", "Se", "Se", "Nb", "Nb", "Nb", "Nb", "Se", "Se", "Se", "Se", "Se", "Se", "Se", "Se", "Nb", "Nb", "Nb", "Nb", "Se", "Se", "Se", "Se"], "positions_A": [[-6.08, 2.296, 19.753], [-4.056, 3.584, 21.345], [-1.924, 2.471, 19.764], [0.022, 3.587, 21.577], [-4.154, 5.983, 19.759], [-2.015, 7.105, 21.327], [0.049, 3.608, 16.623], [-3.023, 1.834, 16.589], [0.044, 0.108, 16.59], [-2.981, -1.687, 16.594], [-0.969, 1.874, 14.957], [-4.044, 0.069, 14.96], [-0.947, 5.357, 14.96], [-4.019, 3.613, 14.954], [0.048, 3.61, 13.307], [-3.014, 1.838, 13.327], [0.047, 0.095, 13.329], [-2.994, -1.678, 13.326], [-5.088, -1.763, 10.28], [-2.035, 0.0, 10.28], [-5.088, 1.763, 10.28], [-2.035, 3.525, 10.28], [-1.018, 1.763, 8.648], [-4.071, 0.0, 8.648], [-1.018, 5.288, 8.648], [-4.071, 3.525, 8.648], [-5.088, -1.763, 7.0], [-2.035, 0.0, 7.0], [-5.088, 1.763, 7.0], [-2.035, 3.525, 7.0]]}, "structure_after_dft": {"cell_A": [[0.0, 7.051, 0.0], [-6.106, -3.525, 0.0], [0.0, 0.0, 28.577]], "symbols": ["Sb", "Sb", "Sb", "Sb", "Sb", "Sb", "Se", "Se", "Se", "Se", "Nb", "Nb", "Nb", "Nb", "Se", "Se", "Se", "Se", "Se", "Se", "Se", "Se", "Nb", "Nb", "Nb", "Nb", "Se", "Se", "Se", "Se"], "positions_A": [[-6.094, 2.309, 19.786], [-4.055, 3.575, 21.331], [-1.942, 2.444, 19.782], [0.013, 3.574, 21.538], [-4.134, 5.973, 19.785], [-2.021, 7.102, 21.339], [0.017, 3.558, 16.662], [-3.043, 1.772, 16.55], [0.001, 0.05, 16.554], [-3.013, -1.727, 16.559], [-0.961, 1.877, 14.938], [-4.145, 0.014, 14.94], [-0.95, 5.247, 14.94], [-4.055, 3.563, 14.943], [0.016, 3.557, 13.234], [-3.035, 1.78, 13.329], [0.003, 0.035, 13.324], [-3.026, -1.724, 13.322], [-5.088, -1.763, 10.298], [-2.035, 0.0, 10.298], [-5.088, 1.763, 10.298], [-2.035, 3.525, 10.298], [-1.018, 1.763, 8.665], [-4.071, 0.0, 8.665], [-1.018, 5.288, 8.665], [-4.071, 3.525, 8.665], [-5.088, -1.763, 7.011], [-2.035, 0.0, 7.011], [-5.088, 1.763, 7.011], [-2.035, 3.525, 7.011]]}}, {"contact_thickness": "2 layers", "contact_strains": [-0.0228, -0.0228], "area_A2": 129.15, "weight": 0.429, "values": {"electron_barrier_eV": 1.402, "hole_barrier_eV": 0.068, "work_function_of_slab_underside_eV": 5.765, "vacuum_level_change_on_adding_sheet_eV": -0.936, "rigid_work_of_separation_J_per_m2": 0.331, "spacing_between_outer_planes_A": 3.222}, "largest_force_eV_per_A": 0.039, "structure_from_learned_potential": {"cell_A": [[12.212, 0.0, 0.0], [-6.106, 10.576, 0.0], [0.0, 0.0, 28.763]], "symbols": ["Sb", "Sb", "Sb", "Sb", "Sb", "Sb", "Sb", "Sb", "Sb", "Sb", "Sb", "Sb", "Sb", "Sb", "Sb", "Sb", "Sb", "Sb", "Se", "Se", "Se", "Se", "Se", "Se", "Se", "Se", "Se", "Se", "Se", "Se", "Se", "Nb", "Nb", "Nb", "Nb", "Nb", "Nb", "Nb", "Nb", "Nb", "Nb", "Nb", "Nb", "Nb", "Se", "Se", "Se", "Se", "Se", "Se", "Se", "Se", "Se", "Se", "Se", "Se", "Se", "Se", "Se", "Se", "Se", "Se", "Se", "Se", "Se", "Se", "Se", "Se", "Se", "Se", "Nb", "Nb", "Nb", "Nb", "Nb", "Nb", "Nb", "Nb", "Nb", "Nb", "Nb", "Nb", "Nb", "Se", "Se", "Se", "Se", "Se", "Se", "Se", "Se", "Se", "Se", "Se", "Se", "Se"], "positions_A": [[7.865, 1.842, 20.061], [9.863, 3.026, 21.758], [5.765, 5.372, 19.992], [7.745, 6.568, 21.706], [3.732, 8.877, 20.062], [5.717, 10.076, 21.763], [11.866, 1.83, 20.076], [13.922, 2.97, 21.734], [9.806, 5.368, 20.093], [11.873, 6.493, 21.748], [7.765, 8.947, 20.09], [9.824, 10.088, 21.747], [15.972, 1.845, 20.064], [18.03, 3.046, 21.685], [13.871, 5.306, 20.052], [15.929, 6.493, 21.678], [11.882, 8.88, 20.146], [13.945, 10.083, 21.743], [-0.003, -0.01, 16.898], [3.275, 0.781, 16.85], [0.939, 3.261, 16.894], [-1.386, 5.713, 16.836], [-3.733, 8.119, 16.84], [6.543, 1.609, 16.862], [4.21, 4.068, 16.904], [1.865, 6.544, 16.848], [-0.482, 8.948, 16.773], [9.858, 2.446, 16.898], [7.523, 4.874, 16.894], [5.168, 7.329, 16.899], [2.786, 9.776, 16.86], [1.385, 1.357, 15.19], [4.671, 2.18, 15.183], [2.342, 4.608, 15.194], [0.01, 7.035, 15.113], [-2.38, 9.491, 15.115], [7.986, 2.976, 15.198], [5.633, 5.421, 15.209], [3.306, 7.88, 15.177], [0.948, 10.327, 15.131], [-0.936, 3.779, 15.186], [-3.291, 6.209, 15.164], [6.568, 8.68, 15.19], [10.337, 0.552, 15.196], [-0.008, -0.001, 13.499], [3.261, 0.837, 13.475], [0.936, 3.256, 13.496], [-1.419, 5.666, 13.468], [-3.785, 8.112, 13.47], [6.557, 1.653, 13.483], [4.22, 4.08, 13.502], [1.906, 6.504, 13.475], [-0.474, 8.955, 13.448], [9.854, 2.435, 13.5], [7.495, 4.863, 13.498], [5.174, 7.313, 13.5], [2.836, 9.77, 13.479], [-0.47, 1.898, 10.386], [2.818, 2.712, 10.386], [0.47, 5.152, 10.386], [-1.879, 7.593, 10.386], [-4.227, 10.033, 10.386], [6.106, 3.525, 10.386], [3.758, 5.966, 10.386], [1.409, 8.406, 10.386], [5.167, 0.271, 10.386], [9.394, 4.339, 10.386], [7.045, 6.779, 10.386], [4.697, 9.22, 10.386], [8.454, 1.085, 10.386], [1.409, 1.356, 8.702], [4.697, 2.169, 8.702], [2.348, 4.61, 8.702], [0.0, 7.05, 8.702], [-2.348, 9.491, 8.702], [7.985, 2.983, 8.702], [5.636, 5.424, 8.702], [3.288, 7.864, 8.702], [0.939, 10.305, 8.702], [-0.939, 3.796, 8.702], [-3.288, 6.237, 8.702], [6.576, 8.678, 8.702], [10.333, 0.542, 8.702], [-0.47, 1.898, 7.0], [2.818, 2.712, 7.0], [0.47, 5.152, 7.0], [-1.879, 7.593, 7.0], [-4.227, 10.033, 7.0], [6.106, 3.525, 7.0], [3.758, 5.966, 7.0], [1.409, 8.406, 7.0], [5.167, 0.271, 7.0], [9.394, 4.339, 7.0], [7.045, 6.779, 7.0], [4.697, 9.22, 7.0], [8.454, 1.085, 7.0]]}, "structure_after_dft": {"cell_A": [[12.212, 0.0, 0.0], [-6.106, 10.576, 0.0], [0.0, 0.0, 28.763]], "symbols": ["Sb", "Sb", "Sb", "Sb", "Sb", "Sb", "Sb", "Sb", "Sb", "Sb", "Sb", "Sb", "Sb", "Sb", "Sb", "Sb", "Sb", "Sb", "Se", "Se", "Se", "Se", "Se", "Se", "Se", "Se", "Se", "Se", "Se", "Se", "Se", "Nb", "Nb", "Nb", "Nb", "Nb", "Nb", "Nb", "Nb", "Nb", "Nb", "Nb", "Nb", "Nb", "Se", "Se", "Se", "Se", "Se", "Se", "Se", "Se", "Se", "Se", "Se", "Se", "Se", "Se", "Se", "Se", "Se", "Se", "Se", "Se", "Se", "Se", "Se", "Se", "Se", "Se", "Nb", "Nb", "Nb", "Nb", "Nb", "Nb", "Nb", "Nb", "Nb", "Nb", "Nb", "Nb", "Nb", "Se", "Se", "Se", "Se", "Se", "Se", "Se", "Se", "Se", "Se", "Se", "Se", "Se"], "positions_A": [[7.853, 1.826, 20.065], [9.846, 3.019, 21.723], [5.748, 5.365, 20.011], [7.744, 6.581, 21.651], [3.744, 8.852, 20.072], [5.728, 10.075, 21.722], [11.858, 1.835, 20.078], [13.912, 2.968, 21.71], [9.775, 5.346, 20.069], [11.843, 6.487, 21.67], [7.758, 8.953, 20.059], [9.832, 10.085, 21.661], [15.974, 1.873, 20.064], [18.031, 3.037, 21.666], [13.873, 5.293, 20.056], [15.916, 6.481, 21.663], [11.883, 8.866, 20.098], [13.934, 10.052, 21.688], [-0.002, -0.019, 16.902], [3.26, 0.789, 16.817], [0.951, 3.266, 16.888], [-1.373, 5.7, 16.801], [-3.743, 8.091, 16.793], [6.526, 1.636, 16.824], [4.216, 4.081, 16.878], [1.903, 6.551, 16.819], [-0.48, 8.96, 16.708], [9.854, 2.445, 16.911], [7.513, 4.861, 16.875], [5.18, 7.317, 16.88], [2.798, 9.791, 16.842], [1.322, 1.366, 15.179], [4.63, 2.196, 15.156], [2.34, 4.601, 15.172], [0.045, 7.016, 15.106], [-2.415, 9.503, 15.102], [8.022, 2.964, 15.176], [5.641, 5.425, 15.178], [3.343, 7.929, 15.16], [0.98, 10.367, 15.118], [-0.935, 3.719, 15.179], [-3.289, 6.15, 15.145], [6.546, 8.694, 15.169], [10.374, 0.584, 15.19], [-0.007, -0.005, 13.46], [3.248, 0.835, 13.453], [0.942, 3.264, 13.469], [-1.399, 5.663, 13.461], [-3.781, 8.089, 13.46], [6.542, 1.665, 13.464], [4.219, 4.095, 13.468], [1.931, 6.522, 13.457], [-0.47, 8.961, 13.448], [9.858, 2.433, 13.458], [7.492, 4.849, 13.463], [5.187, 7.308, 13.466], [2.844, 9.786, 13.456], [-0.47, 1.898, 10.418], [2.818, 2.712, 10.418], [0.47, 5.152, 10.418], [-1.879, 7.593, 10.418], [-4.227, 10.033, 10.418], [6.106, 3.525, 10.418], [3.758, 5.966, 10.418], [1.409, 8.406, 10.418], [5.167, 0.271, 10.418], [9.394, 4.339, 10.418], [7.045, 6.779, 10.418], [4.697, 9.22, 10.418], [8.454, 1.085, 10.418], [1.409, 1.356, 8.738], [4.697, 2.169, 8.738], [2.348, 4.61, 8.738], [0.0, 7.05, 8.738], [-2.348, 9.491, 8.738], [7.985, 2.983, 8.738], [5.636, 5.424, 8.738], [3.288, 7.864, 8.738], [0.939, 10.305, 8.738], [-0.939, 3.796, 8.738], [-3.288, 6.237, 8.738], [6.576, 8.678, 8.738], [10.333, 0.542, 8.738], [-0.47, 1.898, 7.035], [2.818, 2.712, 7.035], [0.47, 5.152, 7.035], [-1.879, 7.593, 7.035], [-4.227, 10.033, 7.035], [6.106, 3.525, 7.035], [3.758, 5.966, 7.035], [1.409, 8.406, 7.035], [5.167, 0.271, 7.035], [9.394, 4.339, 7.035], [7.045, 6.779, 7.035], [4.697, 9.22, 7.035], [8.454, 1.085, 7.035]]}}], "notes_on_the_results": {"notes": ["in the first cell, the contact's top layer has distorted, by up to 0.09 Å, as in a charge density wave that fits this cell or by the sheet's pull, while the slab's bottom was held flat, so the barriers and the step in the vacuum level include any change that this makes in the contact", "in the second cell, the contact's top layer has distorted, by up to 0.13 Å, as in a charge density wave that fits this cell or by the sheet's pull, while the slab's bottom was held flat, so the barriers and the step in the vacuum level include any change that this makes in the contact"]}, "run_times": ["starting structure from the learned potential PET-MAD, 2 runs (30 to 96 atoms): 26 to 47 s each on 16 vCPUs (AMD EPYC, Intel Xeon).", "r²SCAN+rVV10 relaxation in our DFT code (30 atoms): 200 s on 16 vCPUs (AMD EPYC).", "r²SCAN+rVV10 single point in our DFT code (30 atoms): 155 s on 16 vCPUs (Intel Xeon).", "r²SCAN+rVV10 single points on the whole and its two parts in our DFT code (30 atoms): 32 s on 16 vCPUs (AMD EPYC).", "r²SCAN+rVV10 relaxation in our DFT code (96 atoms): 421 s on 60 vCPUs (AMD EPYC).", "r²SCAN+rVV10 single point in our DFT code (96 atoms): 104 s on 60 vCPUs (AMD EPYC).", "r²SCAN+rVV10 single points on the whole and its two parts in our DFT code (96 atoms): 179 s on 60 vCPUs (AMD EPYC)."]}